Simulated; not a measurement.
{"formula": "Au3In2Ga", "space_group": "C2/c", "property": "Bader charges", "method": {"name": "r²SCAN, with Bader's analysis of the density", "program": "our DFT code", "known_error": "In our tests on over 100 crystals, our DFT code's and VASP's mean charges of an element differed by 0.01 e in the median, and by about 0.3 e at most, in perchlorates, where our DFT code's match a calculation with all the electrons."}, "notes": ["Sites are numbered by element in the order of the structure's list, and are given only where an element's atoms differ by 0.05 e or more.", "A Bader charge is not an oxidation state: in a salt it's usually smaller, and in an alloy it also counts how the atoms share the space.", "Our own script averages the atoms' charges, and gives any maximum of the density on a bond between two like atoms of a non-metal or metalloid to those atoms.", "Electrons between the atoms, as in an electride, count as an atom's unless the density has a maximum there.", "The values leave out spin–orbit coupling."], "values": {"mean_charges_e": {"Au": -0.74, "In": 0.78, "Ga": 0.65}, "charges_of_unlike_sites_e": {"Au1": -0.77, "Au2": -0.72}, "mean_basin_volumes_Å3": {"Au": 24.7, "In": 19.0, "Ga": 14.1}}, "structure": {"cell": {"a": 6.557, "b": 12.377, "c": 6.763, "beta": 113.18}, "sites": [["Au", "4c", 0.25, 0.25, 0], ["Au", "8f", 0.1869, 0.0776, 0.4596], ["In", "4e", 0, 0.283, 0.25], ["In", "4e", 0, 0.5696, 0.25], ["Ga", "4e", 0, 0.8972, 0.25]], "relaxed_in": "r²SCAN", "starting_structure": "a calculated one from the Alexandria database"}, "ground_state": {"method": "r²SCAN", "program": "our DFT code", "energy_above_hull_meV_per_atom": 60, "magnetic_order": "none"}, "notes_on_the_results": {"notes": ["The remaining notes are on the crystal's structure and ground state.", "Another structure of this formula, one from Alexandria in space group Cmcm, lies 50 meV per atom below the crystal."]}, "run_times": {"this_property": ["Our DFT code, r²SCAN single point with Bader charges (12 atoms, 360 k-points): 34 s on 16 vCPUs (Intel Xeon)."]}}